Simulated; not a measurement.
{"material": "amorphous SiO₂/largely crystalline HfO₂ with an oxide layer of Y, at 10.9×10¹⁴ cations/cm²", "family": "thinner and thicker dipole layers between amorphous silica and largely crystalline hafnia", "design": {"dopant": "Y", "codopant": null, "share": 50, "cations": 12}, "added_cations_1e14_per_cm2": {"Y": 10.88}, "method": "Learned potentials made this structure. NEP89 quenched the two films, and PET-MAD relaxed them, and then, with every mass set to 25 u, melted the middle of the stack at 5000 K, held it at 3200 K for 4.5 ps, cooled it to 1400 K in 9 ps and then to 100 K, and relaxed it. r²SCAN at 500 eV (PAW, Γ point, dipole correction) then relaxed it for up to 12 steps, towards 0.12 eV/Å. Atoms tagged 0 stayed where the potentials put them, and those tagged 2 moved as one body. The undoped stacks' and crystalline oxides' values were calculated beforehand in the DFT code, with the same PAW files. A threshold shift is the vacuum step of a blank, which is the same stack with a layer of HfO₂, less this stack's. The blank's layer has as many cations as this one. What HSE06 adds to the blank is taken from a blank with eight. No cell was tested for whether bonds still join the silica to the hafnia.", "check_against_measurements": "At this dose the method failed its check. With La, Al and Y, mean shifts from the blank were 0.37 V off, where predicting no shift gives 0.29, though the three came out in the measured order. From the stack with no layer, which wasn't the check's zero, they were 0.20 V off. The measured values were interpolated or scaled from other doses, and the other elements and quantities are unchecked at this one. Measured with Y alone, in other stacks: −0.14 V for 0.1 nm of its oxide, and −0.22 V for 0.7 nm (Zheng et al., IEEE Transactions on Electron Devices, 2022).", "limits": "There is no silicon channel, gate metal or fixed charge, and the layer was put at the interface by hand. The potentials have no explicit long-range electrostatics. PET-MAD's energies favour large dipoles more than r²SCAN's do, so it probably exaggerates differences between layers. The slab's free faces can set its gap. The melt's height is fixed by an assumed volume for each oxide, which the added thickness mostly repeats.", "note": "This is one small glass. Its step scatters from glass to glass by 0.6 to 1.2 V, depending on the layer, so only the mean of many is a prediction. A state's shares are as the DFT code divides it among the atoms, and another division would give other shares.", "zero_of_the_shifts": "The blank only adds HfO₂ to HfO₂, which should shift nothing, yet its vacuum step lies 0.41 ± 0.05 V from that of the stack with no layer, for an unknown cause. So the zero of these shifts is unsure by about that much, and those from the blank were mostly more negative than the measured ones.", "threshold_shift_of_all_cells_V": {"mean": -0.667, "standard_error": 0.079, "cells": 128, "mean_from_the_stack_with_no_layer": -0.257}, "r2SCAN": {"vacuum_step_hafnia_less_silica_eV": -0.992, "slab_gap_eV": 4.327, "highest_filled_state_shares": {"O": 0.94, "Si": 0.0, "Hf": 0.03, "Y": 0.02}, "lowest_empty_state_shares": {"O": 0.41, "Si": 0.0, "Hf": 0.58, "Y": 0.01}, "threshold_shift_V": -0.812, "largest_force_left_eV_per_angstrom": 0.068, "dopants": {"Y": {"effective_coordination_number": 5.17, "oxygen_bond_angstrom": 2.251, "share_of_its_oxygens_on_Si": 0.47, "share_of_its_oxygens_on_Hf": 0.47}}, "Si_O_Si_bridges": 39, "oxygens_on_one_Si": 18, "O_O_bonds": 0}, "structure_from_the_learned_potentials": {"cell_angstrom": [10.5, 10.5, 30.0], "elements": "O O Si O O O O Si O O O Si O O O Si O Si Si O O O O O O O Si O Si Si O O O Si O O Si O Si O Si O O O O Si O O Si O Si O O O O Si O O Si O O Si Si O O Si Si O Si Si O O O O Hf O O O O O O O O O Hf Hf O Hf Hf O O Hf O Hf O O O Hf O Hf Hf O O O O O O Hf Hf O O O Hf Hf O O Hf O Hf O O Hf O O O Hf O O O O Hf Hf O Hf O O O Hf O O O O Hf Hf O Y O O Y O O O Y Y O Y Y O O O O Y O Y O O O O Y O Y Y O Y", "tags": "100010011000011001001011001001101010111110011001111100111000010011110011221211122212221211122112112121212221221112121211222212211112221121112121111111111111111111111111111111", "positions_angstrom": [[6.722, 9.28, 9.701], [10.329, 9.98, 5.24], [3.38, 1.358, 5.943], [6.757, 5.049, 8.137], [9.352, 0.447, 11.213], [6.169, 8.656, 5.44], [4.841, 9.188, 7.622], [7.366, 7.106, 12.995], [4.436, 8.421, 10.09], [3.032, 5.545, 5.015], [8.821, 7.913, 5.316], [7.364, 7.682, 5.983], [7.902, 3.769, 6.168], [8.78, 7.475, 9.812], [0.511, 9.29, 9.874], [0.332, 0.782, 6.058], [10.494, 8.426, 7.348], [4.258, 2.032, 8.936], [10.331, 9.633, 8.437], [9.469, 2.91, 8.164], [9.91, 3.829, 10.87], [4.723, 3.605, 8.764], [5.385, 5.774, 10.232], [5.289, 0.714, 9.304], [10.488, 4.592, 6.46], [1.016, 7.548, 5.049], [10.447, 3.365, 9.405], [3.54, 8.05, 5.677], [9.413, 3.357, 6.603], [4.918, 7.124, 11.078], [0.515, 2.546, 15.867], [0.295, 0.471, 7.662], [10.119, 2.947, 13.321], [10.304, 8.426, 5.718], [8.622, 6.329, 12.422], [1.853, 0.997, 5.622], [0.173, 10.061, 11.347], [3.695, 6.854, 12.058], [6.821, 1.471, 14.365], [1.781, 3.073, 11.936], [1.915, 1.85, 10.904], [9.912, 2.078, 5.736], [6.963, 6.157, 5.68], [6.807, 3.314, 10.26], [0.8, 4.7, 8.937], [3.625, 4.202, 5.781], [1.872, 6.428, 7.18], [6.581, 6.231, 14.146], [7.95, 8.495, 8.962], [6.247, 7.61, 11.912], [5.982, 4.446, 9.458], [3.383, 1.885, 10.278], [3.558, 1.579, 7.55], [3.666, 2.724, 5.091], [0.783, 5.415, 12.504], [5.209, 9.512, 9.163], [6.375, 0.215, 15.336], [4.324, 0.111, 5.476], [2.386, 6.914, 5.696], [5.187, 4.408, 6.148], [7.48, 7.823, 7.583], [8.335, 6.99, 17.443], [4.714, 9.126, 6.021], [2.556, 3.998, 7.004], [9.524, 5.952, 17.356], [9.75, 2.807, 14.897], [0.4, 3.887, 12.251], [6.865, 1.152, 12.805], [6.7, 4.818, 6.525], [1.29, 4.928, 7.416], [9.26, 4.296, 15.319], [8.753, 9.88, 8.616], [6.26, 5.811, 24.921], [1.01, 8.565, 23.16], [2.736, 3.615, 19.438], [1.002, 5.837, 22.969], [6.346, 7.218, 20.906], [0.885, 4.68, 19.31], [8.107, 7.401, 19.047], [4.514, 8.567, 23.149], [4.513, 0.592, 22.964], [6.261, 0.561, 24.916], [1.269, 2.153, 18.958], [2.758, 5.812, 24.915], [9.763, 9.685, 23.458], [8.009, 1.848, 24.553], [2.724, 4.685, 21.228], [8.009, 7.097, 24.551], [1.052, 0.902, 20.819], [2.737, 2.086, 21.028], [2.769, 7.149, 21.006], [4.51, 1.85, 24.547], [4.509, 3.315, 23.158], [4.459, 1.01, 20.865], [6.358, 9.953, 21.316], [9.76, 8.25, 24.985], [0.843, 7.502, 19.273], [7.983, 0.774, 20.921], [6.258, 8.252, 24.972], [4.55, 6.122, 20.886], [4.51, 7.102, 24.542], [10.355, 10.351, 16.194], [6.258, 3.002, 24.982], [4.59, 4.763, 19.377], [1.006, 3.312, 23.158], [9.757, 5.808, 24.921], [8.016, 8.562, 23.16], [1.252, 0.878, 17.208], [9.755, 4.432, 23.451], [9.757, 3.0, 24.978], [4.263, 2.194, 19.021], [9.755, 9.942, 21.375], [7.947, 5.825, 20.851], [2.757, 4.433, 23.451], [8.104, 9.999, 19.319], [2.764, 8.251, 24.972], [6.106, 3.271, 18.876], [9.764, 0.559, 24.93], [9.781, 3.374, 19.38], [0.674, 10.152, 19.257], [2.758, 3.001, 24.978], [2.763, 9.684, 23.447], [8.016, 0.586, 22.973], [4.511, 5.837, 22.965], [9.65, 7.178, 21.144], [1.008, 1.848, 24.55], [2.765, 0.56, 24.914], [5.566, 4.166, 16.992], [9.266, 2.033, 18.049], [6.875, 6.458, 16.894], [9.77, 8.648, 19.793], [6.26, 4.433, 23.452], [8.007, 3.308, 23.158], [1.007, 7.099, 24.549], [9.695, 4.651, 21.27], [9.701, 1.964, 20.828], [8.008, 5.836, 22.969], [0.982, 6.097, 20.827], [4.579, 7.457, 19.108], [2.689, 10.073, 21.261], [1.006, 0.59, 22.969], [4.637, 10.096, 19.471], [6.267, 9.684, 23.447], [6.232, 8.758, 19.528], [7.893, 8.397, 13.889], [7.384, 1.242, 10.792], [2.534, 4.735, 14.786], [4.277, 7.29, 15.597], [10.226, 6.9, 11.251], [6.267, 4.739, 21.383], [0.921, 2.112, 9.644], [0.121, 8.832, 12.435], [8.18, 0.395, 17.105], [4.658, 0.439, 17.37], [3.012, 1.577, 16.332], [0.768, 5.123, 16.264], [6.302, 8.278, 15.495], [2.777, 4.527, 17.451], [6.521, 1.718, 17.746], [6.376, 1.978, 20.59], [6.164, 9.228, 17.529], [4.495, 6.069, 17.411], [8.576, 8.367, 16.582], [3.837, 3.356, 15.666], [8.398, 1.807, 15.016], [1.524, 0.455, 11.611], [0.907, 7.084, 15.152], [2.651, 9.933, 17.546], [2.667, 8.783, 19.423], [7.909, 4.318, 19.298], [7.132, 4.627, 15.452], [9.996, 8.648, 14.789], [5.946, 2.825, 14.674], [2.767, 6.639, 13.983]]}, "structure_after_r2SCAN": {"cell_angstrom": [10.5, 10.5, 30.0], "elements": "O O Si O O O O Si O O O Si O O O Si O Si Si O O O O O O O Si O Si Si O O O Si O O Si O Si O Si O O O O Si O O Si O Si O O O O Si O O Si O O Si Si O O Si Si O Si Si O O O O Hf O O O O O O O O O Hf Hf O Hf Hf O O Hf O Hf O O O Hf O Hf Hf O O O O O O Hf Hf O O O Hf Hf O O Hf O Hf O O Hf O O O Hf O O O O Hf Hf O Hf O O O Hf O O O O Hf Hf O Y O O Y O O O Y Y O Y Y O O O O Y O Y O O O O Y O Y Y O Y", "tags": "100010011000011001001011001001101010111110011001111100111000010011110011221211122212221211122112112121212221221112121211222212211112221121112121111111111111111111111111111111", "positions_angstrom": [[6.662, 9.278, 9.677], [10.329, 9.98, 5.24], [3.38, 1.358, 5.943], [6.757, 5.049, 8.137], [9.307, 0.492, 11.233], [6.169, 8.656, 5.44], [4.841, 9.188, 7.622], [7.063, 7.342, 12.975], [4.283, 8.509, 10.035], [3.032, 5.545, 5.015], [8.821, 7.913, 5.316], [7.364, 7.682, 5.983], [7.902, 3.769, 6.168], [8.7, 7.471, 9.8], [0.476, 9.328, 9.897], [0.332, 0.782, 6.058], [10.494, 8.426, 7.348], [4.228, 2.055, 8.945], [10.331, 9.633, 8.437], [9.469, 2.91, 8.164], [9.792, 3.804, 10.794], [4.723, 3.605, 8.764], [5.204, 5.838, 10.136], [5.254, 0.746, 9.308], [10.488, 4.592, 6.46], [1.016, 7.548, 5.049], [10.438, 3.37, 9.379], [3.54, 8.05, 5.677], [9.413, 3.357, 6.603], [4.664, 7.164, 10.99], [-0.118, 2.903, 15.802], [0.295, 0.471, 7.662], [9.889, 2.903, 13.193], [10.304, 8.426, 5.718], [8.433, 6.673, 12.542], [1.853, 0.997, 5.622], [0.137, 10.122, 11.357], [3.386, 6.911, 11.907], [6.323, 1.782, 14.14], [1.65, 3.122, 11.947], [1.879, 1.897, 10.918], [9.912, 2.078, 5.736], [6.963, 6.157, 5.68], [6.781, 3.456, 10.293], [0.814, 4.684, 8.934], [3.625, 4.202, 5.781], [1.872, 6.428, 7.18], [6.273, 6.498, 14.128], [7.902, 8.518, 8.954], [5.97, 7.662, 11.825], [5.921, 4.522, 9.45], [3.35, 1.954, 10.298], [3.558, 1.579, 7.55], [3.666, 2.724, 5.091], [0.515, 5.422, 12.472], [5.157, 9.549, 9.159], [5.818, 0.53, 15.082], [4.324, 0.111, 5.476], [2.386, 6.914, 5.696], [5.187, 4.408, 6.148], [7.48, 7.823, 7.583], [7.56, 7.233, 17.253], [4.714, 9.126, 6.021], [2.556, 3.998, 7.004], [8.504, 5.972, 16.951], [9.236, 3.042, 14.673], [0.215, 3.882, 12.195], [6.499, 1.393, 12.606], [6.7, 4.818, 6.525], [1.29, 4.928, 7.416], [8.779, 4.575, 14.807], [8.747, 9.877, 8.617], [5.443, 6.196, 24.632], [0.192, 8.95, 22.872], [1.938, 3.96, 19.152], [0.184, 6.223, 22.681], [5.53, 7.576, 20.619], [0.065, 5.041, 18.975], [7.396, 7.636, 18.846], [3.696, 8.952, 22.86], [3.695, 0.977, 22.675], [5.443, 0.946, 24.628], [0.471, 2.481, 18.698], [1.94, 6.198, 24.626], [8.945, 10.07, 23.17], [7.191, 2.233, 24.265], [1.903, 5.051, 20.927], [7.191, 7.482, 24.262], [0.244, 1.263, 20.535], [1.925, 2.439, 20.78], [1.951, 7.506, 20.71], [3.692, 2.235, 24.259], [3.691, 3.701, 22.87], [3.629, 1.342, 20.579], [5.553, 10.302, 21.03], [8.942, 8.635, 24.697], [0.018, 7.817, 18.951], [7.183, 1.122, 20.642], [5.44, 8.638, 24.684], [3.735, 6.469, 20.581], [3.692, 7.487, 24.254], [9.679, 10.694, 15.984], [5.44, 3.387, 24.694], [3.815, 5.088, 19.102], [0.188, 3.698, 22.869], [8.94, 6.193, 24.632], [7.198, 8.947, 22.872], [0.582, 1.21, 16.969], [8.938, 4.817, 23.162], [8.939, 3.385, 24.69], [3.45, 2.511, 18.764], [8.956, 10.322, 21.085], [7.13, 6.185, 20.583], [1.939, 4.818, 23.162], [7.311, 10.312, 19.057], [1.946, 8.637, 24.683], [5.291, 3.58, 18.637], [8.946, 0.945, 24.641], [8.95, 3.758, 19.095], [-0.099, 10.487, 18.971], [1.94, 3.386, 24.689], [1.945, 10.07, 23.158], [7.198, 0.971, 22.684], [3.694, 6.222, 22.677], [8.89, 7.573, 20.908], [0.191, 2.234, 24.261], [1.947, 0.946, 24.626], [4.861, 4.479, 16.741], [8.373, 2.458, 17.774], [6.049, 6.842, 16.758], [8.982, 8.997, 19.523], [5.442, 4.818, 23.164], [7.189, 3.694, 22.87], [0.189, 7.484, 24.261], [8.895, 5.032, 20.972], [8.879, 2.329, 20.522], [7.19, 6.221, 22.68], [0.168, 6.449, 20.53], [3.773, 7.776, 18.792], [1.887, 10.429, 20.96], [0.188, 0.975, 22.68], [3.844, 10.408, 19.186], [5.449, 10.07, 23.159], [5.42, 9.1, 19.254], [7.422, 8.747, 13.756], [7.367, 1.401, 10.745], [2.151, 5.169, 14.724], [3.684, 7.707, 15.269], [10.041, 7.001, 11.312], [5.451, 5.11, 21.106], [0.899, 2.116, 9.647], [0.073, 8.903, 12.459], [7.432, 0.722, 16.878], [3.922, 0.715, 17.091], [2.358, 1.897, 16.04], [0.148, 5.38, 16.068], [5.688, 8.598, 15.256], [2.036, 4.816, 17.25], [5.713, 2.018, 17.493], [5.566, 2.314, 20.332], [5.468, 9.564, 17.256], [3.728, 6.373, 17.068], [7.995, 8.602, 16.482], [3.351, 3.586, 15.327], [7.867, 2.1, 14.823], [1.499, 0.499, 11.632], [0.349, 7.324, 15.078], [1.919, 10.226, 17.246], [1.865, 9.103, 19.132], [7.068, 4.663, 19.057], [6.73, 4.922, 15.488], [9.463, 8.906, 14.712], [5.475, 3.144, 14.434], [2.217, 7.004, 13.769]]}, "run_times": ["melt and quench of 2 cells with the learned potential PET-MAD, 64 runs (174 atoms): 2,222 to 5,512 s each on 4 vCPUs (AMD EPYC, Intel Xeon).", "r²SCAN relaxation, 128 runs (174 atoms): 111 to 937 s each on 16 vCPUs (AMD EPYC, Intel Xeon).", "HSE06 single point, 4 runs (174 atoms): 446 to 554 s each on 16 vCPUs (AMD EPYC)."]}